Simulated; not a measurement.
{"formula": "Rh2AgGa2", "space_group": "P4/mbm", "property": "plasma frequency and Fermi velocity", "method": {"name": "r²SCAN", "program": "The DFT code and BoltzTraP2 26.3.1", "known_error": "In our tests on 28 metals, its plasma frequencies missed the measured ones by 13% in the median and were mostly too high, most of all in the magnets Fe and FeSn, at 1.7 and 2.6 times the measured."}, "notes": ["BoltzTraP2 interpolated the bands from 345 irreducible k-points. The sums over the Fermi surface are at 300 K, without spin–orbit coupling. The plasma frequency is Drude's, unscreened. All electrons are taken to have one mean free path λ, which isn't calculated. Correlations that make electrons heavier are left out."], "values": {"plasma_frequency_eV": 4.64, "rms_fermi_velocity_1e5_m_per_s": 6.06, "resistivity_times_mean_free_path_1e-16_ohm_m2": 15.3, "lowest_plasma_frequency_eV": 4.51, "highest_plasma_frequency_eV": 4.71, "resistivity_times_mean_free_path_along_best_axis_1e-16_ohm_m2": 14.8, "resistivity_times_mean_free_path_along_worst_axis_1e-16_ohm_m2": 15.6}, "structure": {"cell": {"a": 7.127, "c": 2.907}, "sites": [["Rh", "4g", 0.1529, 0.6529, 0], ["Ag", "2b", 0, 0, 0.5], ["Ga", "4h", 0.3575, 0.8575, 0.5]], "relaxed_in": "r²SCAN", "starting_structure": "a calculated one from the Alexandria database"}, "ground_state": {"method": "r²SCAN", "program": "dft", "energy_above_hull_meV_per_atom": 96, "magnetic_order": "none"}, "notes_on_the_results": {"notes": ["The plasma frequency is 4.71 eV in the ab plane and 4.51 along c, with a root mean square of 4.64. On their own k-mesh, these sums have 0.33 states per eV and atom at the Fermi level.", "The resistivity times λ is 15.6 × 10⁻¹⁶ Ω m² in the ab plane and 14.8 along c, with a harmonic mean of 15.3."]}, "run_times": {"this_property": ["r²SCAN single point with band energies (10 atoms, 288 k-points, bands at 66 k-points): 13 s on 4 vCPUs (AMD EPYC).", "r²SCAN single point with band energies, 4 runs (10 atoms, 288 k-points): from 9 s (bands at 150 k-points) to 12 s (bands at 320 k-points) on 16 vCPUs (AMD EPYC), summing to 44 s.", "BoltzTraP2, band interpolation and Boltzmann transport, 3 runs (10 atoms, 8 bands): from 7 s (150 irreducible k-points) to 9 s (345 irreducible k-points) on 4 vCPUs (AMD EPYC), summing to 24 s.", "Together these used 14 vCPU-minutes."]}}